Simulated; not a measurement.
{"step": "TaCl5* → TaCl4* + Cl*", "covered_by": "CH3CH(CH2)CH3*, 5 in the cell, or 3.6 a nm²", "abbreviations": {"CH3CH(CH2)CH3": "isobutyl, C4H9"}, "face": "Al₃Ta(110)", "about": "Part of a network of reactions for the thermal atomic layer deposition of Al3Ta on itself. The slab was cut from the crystal at rev-vdW-DF2's lattice (a = 3.846, c = 8.550 Å), and is 8.1 Å thick, with its lowest 57% of atoms held and Al outermost. In rev-vdW-DF2 it had the lowest surface energy of 23 endings of 9 low-index faces that aren't polar, each in its smallest cell, at chemical potentials midway between those of the film's equilibria with its two neighbouring solids. In rev-vdW-DF2's tests of this slab with Cl, CO and an adatom, a finer k-mesh than the energies' moved an energy of adsorption by up to 0.01 eV (0.7%), a wider cell (where the site was the same) by 0.01 eV (0.6%), and more held layers by 0.04 eV (2.3%), where the percentages are of those energies' mean size.", "method": "Plane-wave PAW DFT in our DFT code. rev-vdW-DF2 made the structures and vibrations, from starts that learned potentials proposed, and r²SCAN+rVV10, optB88-vdW and RPBE are single points on those structures. optB88-vdW is close kin to rev-vdW-DF2, so their agreement shows little. RPBE has no dispersion, so it binds large fragments too weakly, to the slab and to each other. A star marks what is adsorbed. Energies are electronic, with no zero-point energy unless they say so. PET-MAD ran with D3 dispersion. The slab is Al66Ta18, with its lowest 48 atoms held, in a cell of 1.40 nm² by 27.5 Å, with a dipole correction. Its k-mesh is 2×2 shifted for structures and 3×3 for energies, which are extrapolated from a Gaussian smearing of 0.2 eV. Each energy had a search for lower electronic states. rev-vdW-DF2's also tested for a magnet, and the other methods have spin only where it found one. In a bond or a structure the slab's atoms are marked (s) and the layer's (l), and z is from the slab's highest atom under the layer alone. Atoms count as bonded within 1.22 times the sum of their covalent radii plus 0.1 Å, and hollows of different stacking aren't told apart. Wavenumbers are with the slab held still, so by the reduced mass the stretch of a bond to one of its atoms is too low, by up to about half where that atom is much the lighter. The layer is held still too, so the stretch of a heavy atom's bond to one of its light atoms can be several times too low. The layer's copies are spectators, and whatever the equation names is added to them. Every structure has that same count, which stay whole on the slab but are arranged anew, and its energy is taken against the layer alone, as its own search arranged it, which needn't be the lowest way. What is added can squeeze the spectators into the rest of a small cell, which can cost more than on a wide face at this coverage. Only a metal atom that is added, bare or in a complex, may bond to spectators, and not if one of its ligands is their like. Any other bond to one counts as another species, and so as another step. Whether such a layer would form, or last at a process's temperature, isn't tested here. Each reactant and product is at its lowest found, in a cell of its own with the whole layer. But TaCl5* was sought by landing the free molecule, so a lower form may lie behind a barrier. A path may pass through such a form, and the values still count from the given one.", "the_layer_alone_in_rev-vdW-DF2": {"copies_by_their_bonds": {"C to 1 Al": 5}}, "search": "The learned potential PET-MAD began 18 scans and 40 guesses with the bonds half made, tried tops in 64 further arrangements of the spectators, and refined the lowest. DFT tried 2 of its lowest paths, and a lower one may exist. Moves between sites, of the spectators too, are taken to be faster than the step.", "known_errors": ["Against 15 barriers of small molecules on Ru, Rh, Ir and NiAl, derived from measurements (three are those of functionals that match molecular beams, one of them RPBE), the mean absolute error was 0.41 eV (46% of the mean size) in rev-vdW-DF2, 0.50 (55%) in r²SCAN+rVV10, 0.35 (39%) in optB88-vdW and 0.16 (18%) in RPBE. On average rev-vdW-DF2 put the 7 from the gas 0.56 eV (77%) too low, the 5 splittings on the surface 0.29 eV (31%) too low and the 3 recombinations 0.28 eV (22%) too high. In rev-vdW-DF2, 29 differences between them of over 0.2 eV (0.87 on average) were 58% off, and 86% had the right sign. So rev-vdW-DF2 missed our pass mark (0.2 eV and 25%, with differences under 50% off and 85% right in sign). RPBE met it. Trends between faces are barely tested. No measured case had a halogen, a precursor or a large ligand, or was on Mo or a silicide.", "In all 26 whole reactions that were checked against tabulated enthalpies (of metal halides, carbonyls and RuO₄), all four methods put the way from the gaseous precursor to the film too far uphill, by a mean 1.6 to 1.9 eV a molecule (47% to 57% of the mean size). Their spread doesn't show this error, and how it's shared among the steps is unknown.", "That check is of clean faces. Among spectators only two values were checked, water's binding among O on Ru and CO's barrier to burning among O on Rh (with 0.44 of a layer, against the measured 0.5), and the mean absolute error was 0.18 eV (20% of the mean size) in rev-vdW-DF2, 0.33 (37%) in r²SCAN+rVV10, 0.18 (21%) in optB88-vdW and 0.27 (30%) in RPBE. These are too few for a pass.", "A lower arrangement may exist. A fragment that is no step's reactant has seldom had such a start.", "Of 161 random states and tops on covered faces, a search twice as long from another seed found one lower by over 0.1 eV for 29 (18%), by 1.12 eV at most, and only a higher one for 25. It found one for 1 of the 2 that had none.", "In 14 random cases with no spin in the narrower cells, VASP's r²SCAN+rVV10 gave the saddles' heights over their two ends within 0.008 eV of this program's on average (1.0% of their mean size), and 0.04 eV at worst."], "outcome": "The top is a saddle that was converged on DFT's forces, with a negative curvature along its mode. DFT relaxations from its two sides gave the structures before and after it. Those could stop at 0.05 eV/Å, so either may be a shelf and no true minimum.", "top_above_the_reactants_eV": {"covered": {"rev-vdW-DF2": 0.32, "r²SCAN+rVV10": 0.29, "optB88-vdW": 0.3, "RPBE": 0.31, "range": "0.03 eV, 10% of their mean size (0.03 eV without RPBE)"}, "clean": {"rev-vdW-DF2": 0.28, "r²SCAN+rVV10": 0.36, "optB88-vdW": 0.3, "RPBE": 0.31}}, "top_above_the_free_molecule_eV": {"covered": {"rev-vdW-DF2": -0.13, "r²SCAN+rVV10": -0.35, "optB88-vdW": -0.23, "RPBE": 3.0, "range": "3.35 eV, 361% of their mean size (0.22 eV without RPBE)", "signs": "differ, but only by RPBE's"}, "clean": {"rev-vdW-DF2": -2.02, "r²SCAN+rVV10": -2.21, "optB88-vdW": -2.03, "RPBE": -0.62}}, "rise_of_the_top_from_the_clean_face_eV": {"rev-vdW-DF2": 1.89, "r²SCAN+rVV10": 1.86, "optB88-vdW": 1.8, "RPBE": 3.62, "range": "1.82 eV, 79% of their mean size (0.09 eV without RPBE)", "signs": "agree"}, "entrance": {"about": "A rough estimate of what it costs to get through the layer. PET-MAD pressed the molecule through the layer onto the slab and lifted it off in several ways, and DFT relaxed only the highest point of the lowest one or two, with the height of its centre held and springs that keep its bonds from stretching far, which can raise it. A point whose layer then moved by over 0.8 Å is passed over, so the easiest way in may be lower. It lay 2.4 Å from the slab. That is no saddle, it includes any rearranging of the layer, and the factor has no entropy. In rev-vdW-DF2 it takes 1.5 eV/Å to hold it there, so it's on a steep slope, and the top lies elsewhere.", "above_the_free_molecule_eV": {"rev-vdW-DF2": 0.7, "r²SCAN+rVV10": 0.64, "optB88-vdW": 0.5, "RPBE": 3.41, "range": "2.91 eV, 222% of their mean size (0.20 eV without RPBE)", "signs": "agree"}, "°C": [200, 300, 400], "log10_Boltzmann_factor": {"rev-vdW-DF2": [-7.5, -6.2, -5.3], "r²SCAN+rVV10": [-6.8, -5.6, -4.8], "optB88-vdW": [-5.4, -4.4, -3.8], "RPBE": [-36.4, -30.0, -25.6], "range": [31.0, 25.6, 21.8], "range_without_RPBE": [2.1, 1.8, 1.5]}}, "rates": {"about": "By transition-state theory, at kT/h over the highest in free energy of the top and the two sides, with no tunnelling, diffusion or count of equivalent paths. Where two fragments meet, a constant is per site, and is to be multiplied by both coverages. The adsorbate's atoms vibrate harmonically on a rigid slab, with imaginary modes and those under 50 cm⁻¹ raised to that, which understates the entropy of what is loosely bound. They leave out the layer's own vibrations and the entropy of its arrangements. The products apart have no energy here, so no rise to them is counted.", "°C": [200, 300, 400], "forward": {"rev-vdW-DF2_zero_point_change_to_the_top_eV": -0.01, "rev-vdW-DF2_prefactor_over_the_top_at_300_°C_per_s": "3.3e+12", "log10_rate_constant_per_s": {"rev-vdW-DF2": [9.2, 9.8, 10.2], "r²SCAN+rVV10": [9.5, 10.1, 10.4], "optB88-vdW": [9.4, 10.0, 10.4], "RPBE": [9.3, 9.9, 10.3], "range": [0.3, 0.3, 0.2], "range_without_RPBE": [0.3, 0.3, 0.2]}}, "from_the_gas": {"about": "Of an ideal gas that is trapped at every collision, and then either leaves or takes this step, on 15 sites a nm². It assumes a free way to where the path begins, which may be a ready hole in the layer, so the real chance may be orders of magnitude lower, as by the entrance's factor.", "collisions_per_site_and_s_at_10_Pa": [4300.0, 3900.0, 3600.0], "log10_chance_per_collision_if_the_way_in_is_free": {"rev-vdW-DF2": [-5.1, -5.1, -5.1], "r²SCAN+rVV10": [-2.7, -3.2, -3.5], "optB88-vdW": [-4.0, -4.2, -4.3], "RPBE": [-38.4, -32.6, -28.5], "range": [35.7, 29.4, 25.0], "range_without_RPBE": [2.4, 1.9, 1.6]}}}, "in_rev-vdW-DF2": {"apart": {"TaCl5*": "Ta to 4 Al and 1 Ta; Cl to 1 Al (×4)"}, "along_the_path": {"before": {"eV_against_the_top_on_the_structures_mesh": -0.3, "parting_Ta1–Cl4_Å": 2.47, "bonded": "Ta to 4 Al and 1 Ta; Cl to 1 Al (×4)"}, "top": {"eV_against_the_top_on_the_structures_mesh": 0.0, "parting_Ta1–Cl4_Å": 3.3, "bonded": "Ta to 4 Al and 1 Ta; Cl to 1 Al (×3); Cl to 2 Al"}, "after": {"eV_against_the_top_on_the_structures_mesh": -0.02, "parting_Ta1–Cl4_Å": 3.72, "bonded": "Ta to 4 Al and 1 Ta; Cl to 1 Al (×2); Cl to 2 Al"}}, "at_the_top": {"bonds_to_the_slab_Å": {"Ta1–Ta(s)": [2.88], "Ta1–Al(s)": [3.05, 3.14, 3.15, 3.22], "Cl2–Al(s)": [2.31], "Cl3–Al(s)": [2.83], "Cl4–Al(s)": [2.37, 2.42], "Cl6–Al(s)": [2.29]}, "own_bonds_Å": {"Ta1–Cl2": 2.5, "Ta1–Cl3": 2.34, "Ta1–Cl5": 2.39, "Ta1–Cl6": 2.51}, "bader_charge_e": -1.99, "bader_charges_e": {"Ta1": 1.47, "Cl2": -0.73, "Cl3": -0.58, "Cl4": -0.85, "Cl5": -0.56, "Cl6": -0.73}, "work_function_eV": {"the_layer_alone": 4.43, "with_it": 4.82}, "moment_of_the_cell_μB": 0.43, "wavenumbers_cm-1": "6i 59 68 85 89 111 124 130 141 145 164 216 240 247 271 281 310 322", "to_the_nearest_spectators_Å": ["Cl3–H(l) 2.40", "Cl2–H(l) 2.63", "Cl6–H(l) 2.66"], "structure_Å": "Ta1 0.00 0.00 1.43; Cl2 0.80 -2.29 2.03; Cl3 2.08 0.85 2.09; Cl4 -2.90 -1.57 1.55; Cl5 -0.95 -0.24 3.61; Cl6 -0.83 2.32 1.90; Ta(s) -0.13 -0.06 -1.45; Al(s) 1.27 -2.34 -0.24; Al(s) -1.51 2.17 -0.29; Al(s) -1.52 -2.23 -0.32; Al(s) 1.33 2.09 -0.34; Al(s) -4.25 -2.14 -0.31; H(l) 3.40 -1.16 2.09; H(l) 1.67 -4.62 2.89; H(l) -3.21 1.17 2.13"}}, "notes": ["In RPBE the reactant lies above the free molecule at this structure, so barriers and rates from that state mean little there."], "doubts": ["Some of these results are doubtful; see the notes after them."], "notes_on_the_results": {"doubts": ["The clean face's top had the program's warning on its electronic state: unconfirmed state."]}, "run_times": ["a search for a fragment's layers with the learned potential PET-MAD (214 atoms): 9,356 s on 16 vCPUs (AMD EPYC).", "anneals by molecular dynamics, and relaxations with a learned potential, and not DFT (149 atoms): 115 s on one shared H100.", "relaxations with a learned potential, and not DFT (149 atoms): 2 s on one shared H100.", "rev-vdW-DF2 relaxation of a slab in our DFT code, 5 runs (149 atoms): 161 to 387 s each on 16 vCPUs (AMD EPYC).", "rev-vdW-DF2 single point on a slab in our DFT code, with a search for lower electronic states, 2 runs (149 atoms): 72 to 255 s each on 16 vCPUs (AMD EPYC, Intel Xeon).", "a search for a fragment's poses with the learned potential PET-MAD (90 atoms): 1,023 s on 16 vCPUs (Intel Xeon).", "a search for a step's saddles with the learned potential PET-MAD, 2 runs (90 to 155 atoms): 543 to 3,240 s each on 16 vCPUs (Intel Xeon).", "a search for a fragment's poses among spectators with the learned potential PET-MAD (155 atoms): 2,120 s on 16 vCPUs (AMD EPYC).", "rev-vdW-DF2 search for a saddle and its ends in our DFT code, with the learned potential PET-MAD choosing the steps (155 atoms): 1,108 s on 16 vCPUs (AMD EPYC).", "r²SCAN+rVV10 single point on a slab in our DFT code, with a search for lower electronic states (149 atoms): 186 s on 16 vCPUs (AMD EPYC).", "optB88-vdW single point on a slab in our DFT code, with a search for lower electronic states (149 atoms): 74 s on 16 vCPUs (AMD EPYC).", "RPBE single point on a slab in our DFT code, with a search for lower electronic states (149 atoms): 44 s on 16 vCPUs (AMD EPYC).", "rev-vdW-DF2 single point on a slab in our DFT code, with a search for lower electronic states (155 atoms): 254 s on 32 vCPUs (AMD EPYC).", "r²SCAN+rVV10 single point on a slab in our DFT code, with a search for lower electronic states (155 atoms): 357 s on 32 vCPUs (AMD EPYC).", "optB88-vdW single point on a slab in our DFT code, with a search for lower electronic states (155 atoms): 208 s on 32 vCPUs (AMD EPYC).", "RPBE single point on a slab in our DFT code, with a search for lower electronic states (155 atoms): 176 s on 32 vCPUs (Intel Xeon).", "rev-vdW-DF2 force constants of an adsorbate by finite differences in our DFT code (155 atoms): 3,105 s on 16 vCPUs (Intel Xeon)."]}